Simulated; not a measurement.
{"conductor": "Al (fcc)", "boundary": "Σ99 (557)[1-10] symmetric tilt boundary", "disorientation_deg": 62.6, "series": ["The resistance of grain boundaries in Al (fcc): symmetric tilt about [1-10]", "The resistance of the Σ99 (557)[1-10] symmetric tilt boundary in cubic conductors"], "method": "Landauer transmission at zero bias between two semi-infinite perfect crystals, from plane-wave PAW DFT in our DFT code, in r²SCAN, PBEsol and LAK (the meta-GGA of Lebeda, Aschebrock and Kümmel), all on one structure. The junction's potential comes from a slab of 123 atoms, with about 15 Å or more of each crystal, k-points that span 38 Å or more, a Gaussian smearing of 0.1 eV and no search for lower electronic states. Each crystal's potential comes from a bulk run of its own. The plane waves fade out smoothly around 300 eV in r²SCAN, 300 eV in PBEsol and 570 eV in LAK. The conductance per area, G, is averaged over the electrons' energies at 300 K, with the atoms at rest, and is summed over 756 inequivalent k-points in r²SCAN, which the program refined. With G₁ and G₂ the perfect crystals' ballistic conductances, the specific resistance is 1/G − (1/G₁ + 1/G₂)/2, a formula that takes the arriving electrons' directions to be randomised. 1 fΩ m² is 10⁻¹⁵ Ω m². In r²SCAN, PBEsol and LAK we left out the program's second self-consistent run, at 300 K and on refined k-points.", "structure_found_by": "The clean boundary is flat, ordered and at 0 K. 925 trials on interatomic potentials, ranked by the learned potential PET-MAD, proposed its forms. r²SCAN relaxed the best in a periodic bicrystal, whose boundaries are about 14 Å apart, and this is the lowest that ended soundly, or the simplest that ties with it. It was then set between two perfect crystals at r²SCAN's lattice, which were held at the offset of that bicrystal's grains, and r²SCAN relaxed the 20 Å between them again, in a slab with about 7 Å or more of each.", "tests": "On 15 ordered grain boundaries in 11 conductors, 25 Å of each crystal in the slab changed the resistance by at most 0.5%. Relaxing a region about 10 Å thicker around each of those boundaries changed its resistance by at most 2%. As a second code, SIESTA with TBtrans repeated 200 of our smaller ordered boundaries in PBEsol, on the same structures and by the same formula. Of those, 95 had a guest, and 183 were drawn at random. It gave no result on 2 more. Our DFT code's whole resistance differed from SIESTA's by a median 1.3%, and by at most 20%.", "lab_check": "This method missed its lab check. As a share of what measured polycrystals show for each boundary crossed, which is itself uncertain by up to twofold, the median resistance of clean coincidence boundaries was about 90% in Al, 20% in Cu and 20% in Ni. Against less certain measurements it was about 50% in Au and 80% in Mo. Aluminium's coherent twin resisted 9 times as much as in its one measurement, in each of two programs. Earlier studies by this method missed too, as real boundaries in bulk metals resisted more than the calculated ones.", "results": {"r²SCAN": {"specific_resistance_fOhm_m2": 0.346, "conductance_per_fOhm_m2": 0.9439, "perfect_crystal's_ballistic_conductance_per_fOhm_m2": 1.4, "percent_of_channels_reflected": 32.7, "program's_estimate_of_the_k_sum's_error_in_the_conductance_percent": 0.5}, "PBEsol": {"specific_resistance_fOhm_m2": 0.287, "conductance_per_fOhm_m2": 1.037, "perfect_crystal's_ballistic_conductance_per_fOhm_m2": 1.48, "percent_of_channels_reflected": 29.8, "program's_estimate_of_the_k_sum's_error_in_the_conductance_percent": 0.6}, "LAK": {"specific_resistance_fOhm_m2": 0.365, "conductance_per_fOhm_m2": 0.9156, "perfect_crystal's_ballistic_conductance_per_fOhm_m2": 1.38, "percent_of_channels_reflected": 33.4, "program's_estimate_of_the_k_sum's_error_in_the_conductance_percent": 0.5}}, "range_across_methods_as_percent_of_their_mean": 23.4, "resistivity_that_one_such_boundary_across_a_line_every_10_nm_would_add_uOhm_cm": {"r²SCAN": 3.46, "PBEsol": 2.87, "LAK": 3.65}, "copper_calculated_likewise": {"boundary": "Σ99 (557)[1-10] symmetric tilt boundary", "specific_resistance_fOhm_m2": {"r²SCAN": 0.116, "PBEsol": 0.116, "LAK": 0.119}, "this_boundary's_over_that": {"r²SCAN": 3.0, "PBEsol": 2.5, "LAK": 3.1}}, "the_boundary": {"about": "In r²SCAN, for the clean boundary in the periodic bicrystal. A bond joins atoms within 3.41 Å. An atom is disturbed if its neighbours lie, as a root mean square, over a tenth of the shortest bond from their places in either grain.", "lattice_constants_A": [3.995, 3.995, 3.995], "energy_J_m2": 0.527, "excess_volume_A3_per_A2": 0.33, "repeat's_area_A2": 39.7, "the_boundary's_plane_is": "no mirror or glide plane", "disturbed_atoms_per_nm2": 30.2, "net_bonds_missing_per_nm2": 7.6, "shortest_distances_A": {"bicrystal": {"Al–Al": 2.67}, "bulk": {"Al–Al": 2.82}}}, "its_electrons": {"method": "r²SCAN", "percent_reflected_at_0.15_eV_below_the_Fermi_level_at_it_and_0.15_eV_above": [32, 33, 32]}, "structure": {"repeat_in_the_plane_A": [[2.8246, 0.0, 0.0], [1.4123, 14.0524, 0.0]], "lower_crystal": {"fills_the_heights_below_A": 4.546, "vectors_A": [[-2.8246, 0.0, 0.0], [-1.4123, -14.0524, 0.0], [-1.4123, -2.413, 0.4015]], "atoms_A": [["Al", 2.825, 9.91, 7.156]]}, "atoms_between_A": [["Al", 1.412, 10.333, 4.748], ["Al", 2.825, 7.918, 5.157], ["Al", 1.412, 5.509, 5.555], ["Al", 2.825, 3.095, 5.971], ["Al", 1.412, 0.691, 6.37], ["Al", 1.412, 12.337, 6.737], ["Al", 2.825, 9.909, 7.151], ["Al", 1.412, 7.482, 7.563], ["Al", 2.825, 5.068, 7.978], ["Al", 1.412, 2.668, 8.413], ["Al", 2.825, 0.273, 8.797], ["Al", 2.825, 11.923, 9.115], ["Al", 1.412, 9.467, 9.541], ["Al", 2.825, 7.042, 9.969], ["Al", 1.412, 4.65, 10.405], ["Al", 2.825, 2.23, 10.878], ["Al", 2.825, 13.932, 11.249], ["Al", 1.412, 11.497, 11.438], ["Al", 2.825, 9.006, 11.954], ["Al", 1.412, 6.688, 12.436], ["Al", 2.825, 4.2, 12.791], ["Al", 1.412, 1.881, 13.551], ["Al", 1.412, 13.478, 13.631], ["Al", 2.825, 11.047, 13.692], ["Al", 2.825, 7.815, 14.801], ["Al", 1.412, 5.351, 14.821], ["Al", 1.412, 10.068, 15.728], ["Al", 2.825, 12.571, 15.97], ["Al", 2.825, 0.958, 16.03], ["Al", 1.412, 3.265, 16.6], ["Al", 2.825, 5.716, 17.128], ["Al", 1.412, 8.067, 17.513], ["Al", 2.825, 10.527, 18.026], ["Al", 1.412, 12.963, 18.324], ["Al", 1.412, 1.29, 18.609], ["Al", 2.825, 3.697, 19.058], ["Al", 1.412, 6.109, 19.54], ["Al", 2.825, 8.523, 19.94], ["Al", 1.412, 10.967, 20.368], ["Al", 2.825, 13.384, 20.72], ["Al", 2.825, 1.729, 21.068], ["Al", 1.412, 4.126, 21.504], ["Al", 2.825, 6.544, 21.94], ["Al", 1.412, 8.963, 22.344], ["Al", 2.825, 11.394, 22.75], ["Al", 1.412, 13.811, 23.129], ["Al", 1.412, 2.158, 23.521], ["Al", 2.825, 4.563, 23.924], ["Al", 1.412, 6.974, 24.347]], "upper_crystal": {"fills_the_heights_above_A": 24.547, "vectors_A": [[2.8246, 0.0, 0.0], [1.4123, 14.0524, 0.0], [1.4123, 2.413, 0.4015]], "atoms_A": [["Al", 1.412, 4.142, 21.535]]}}, "run_times": ["r²SCAN relaxation between two leads, in our DFT code (83 atoms): 38 s on 32 vCPUs (AMD EPYC 9755).", "r²SCAN transmission in our DFT code (123 atoms): 61 s on one H100.", "PBEsol transmission in our DFT code (123 atoms): 53 s on one H100.", "LAK transmission in our DFT code (123 atoms): 111 s on one H100."]}